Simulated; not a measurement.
{"formula": "Mg2Si", "space_group": "Fm-3m", "property": "the optical frequencies, with the atoms that move in each", "method": {"name": "lattice dynamics at Γ, starting from the crystal as relaxed in rVV10", "program": "VASP 6.6.1", "run_in": "rVV10", "as_run": ["VASP calculated the vibrations at Γ from displacements in rVV10, for the relaxed crystal."], "in_general": "The harmonic frequencies at the zone centre of the primitive cell are calculated in the ground state's own method and magnetic order, for a metal or an insulator. They leave out the longitudinal shift, anharmonicity and the rest of the zone, so they can't show that a crystal is stable. Against 15 or more crystals' measurements, r²SCAN's and HSE06's highest frequency was typically 2 or 3% off, more if soft. Our DFT code gives the force constants, or VASP the forces on displaced atoms, from which our own scripts take them. The scripts impose the crystal's symmetry and the acoustic sum rule, and find the modes."}, "notes": ["VASP calculated the vibrations at Γ from displacements in rVV10, for the relaxed crystal."], "values": {"lowest_optical_vibration_at_Γ_in_cm⁻¹": 251, "highest_vibration_at_Γ_without_the_longitudinal_shift_in_cm⁻¹": 266}, "structure": {"cell": {"a": 6.359}, "sites": [["Mg", "8c", 0.25, 0.25, 0.25], ["Si", "4a", 0, 0, 0]], "relaxed_in": "rVV10", "starting_structure": "a measured one from the Crystallography Open Database"}, "notes_on_the_results": {"notes": ["Optical vibrations at Γ in cm⁻¹, each with the element that has the largest share of its kinetic energy: 251 (×3, 100% Mg), 266 (×3, 63% Si). In a polar crystal these are the transverse frequencies.", "Each element's frequency in cm⁻¹, if one of its atoms moved in every primitive cell, all in step, with the other atoms held, as a root mean square over sites and directions: Mg 211 and Si 212. The root mean square of all the frequencies at Γ, with the three acoustic ones as zero, is 211 cm⁻¹."]}, "run_times": {"this_calculation": ["VASP, rVV10 forces in one displaced cell for Γ phonons, 4 runs (3 atoms, 6×6×6 k-mesh): 22 to 32 s each on 16 vCPUs (AMD EPYC), summing to 1.8 min."]}}